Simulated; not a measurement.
{"material": "GeI₂ on BiTeBr", "family": "stacked monolayers of unlike semiconductors", "design": {"first": "BiTeBr", "second": "GeI2"}, "what": "The band offsets of one monolayer on another. The barrier for an electron is the second sheet's conduction edge less the first's, and for a hole the first's valence edge less the second's. Where a sheet's two faces are of different elements, the one named last faces the other sheet. A polar sheet's free structure may be given either way up. No sheet's stability was tested. Structures are Cartesian, in Å.", "method": "The programs are VASP 6.6.1 (our patched build r9) and our DFT code, both without spin polarisation. Each free sheet is relaxed in r²SCAN+rVV10 in VASP, within its structure type, after a rough relaxation in PBEsol. Its band edges against the vacuum are from HSE06 in VASP, plus a shift by spin–orbit coupling. Its r²SCAN edges, which are given for comparison, are also VASP's, without the coupling. For BiTeBr, the spin–orbit shift is the difference between HSE06's bands with and without the coupling, in our DFT code. That sheet's bands are then interpolated onto a finer k-mesh, with the help of r²SCAN's bands with the coupling, also from our DFT code. The rise in the vacuum level across BiTeBr is from HSE06 in VASP, plus what the coupling adds to it in our DFT code's HSE06. For GeI₂, the spin–orbit shift is from r²SCAN in VASP. A slightly strained common cell gives the spacing, the binding and the dipole that joining makes, which is added to the offsets. The stack is relaxed in r²SCAN+rVV10 in VASP, with no dipole correction. Its binding and dipole are from single points in r²SCAN+rVV10 in our DFT code, with a dipole correction and without spin–orbit coupling. The common cell stands for a twisted or incommensurate stack, on which the spacing and binding depend. The sheets' mixing of states and screening of each other are left out, as are excitons, and an alloy is one ordered cell. The check against measurements used only VASP, with spin–orbit shifts from r²SCAN, so the steps in our DFT code are untested against measurement.", "check_against_measurements": {"summary": "No barrier for electrons was scored against a measurement in this family. Five between dichalcogenides of Mo, W or Pt were missed by 0.07 eV on average (Baranowski 2017, Li 2021, Catanzaro 2023, Zhao 2024, Zhang 2025). The one that was found for another sheet, from MoS₂ into BN, is converted from two measurements for holes that disagree (Xing 2020, Huberich 2026), and the calculation is 1.3 eV under their mean. The barrier for holes failed its check, mostly through doubtful measurements that it missed by up to 2.8 eV, as from WSe₂ into SnS₂ (Zribi 2019). It was 0.4 to 0.5 eV too small into BN from three dichalcogenides (Ulstrup 2019, Sushko 2020, Magorrian 2022), and 0.4 too large from MoSe₂ into PbI₂ (Xiao 2020). From WS₂ into GaS it is 0.97 eV, against 0.58 for stoichiometric GaS and 0.92 for a sulphur-poor film (Lu 2021). The least change below is a guess from those misses. No binding energy was checked.", "properties": {"barrier for electrons": {"bar": "unchecked", "least_change_taken_as_resolved": "0.6 eV"}}, "failed": {"barrier for holes": "an error in a change of 1.12 eV, against a bar of 0.35 and 1.07 for predicting no change, mostly through three doubtful measurements among nine"}}, "first": {"name": "BiTeBr", "formula": "BiTeBr", "structure_type": "octahedra, like CdI₂", "edges_against_the_facing_vacuum_eV": {"r2SCAN": {"valence": -6.791, "conduction": -4.794}, "HSE06": {"valence": -7.059, "conduction": -4.787}, "HSE06_with_spin_orbit_shift": {"valence": -6.918, "conduction": -5.692}}, "edges_in_this_cell's_zone": ["0.24 Å⁻¹ from Γ", "Γ"], "gap_eV": 1.226, "least_direct_gap_eV": 1.325, "vacuum_rise_from_far_to_facing_side_eV": 1.069, "before_relaxing": {"symbols": ["Br", "Bi", "Te"], "cell": [[4.0326, 0.0, 0.0], [-2.0163, 3.492334, 0.0], [0.0, 0.0, 17.483081]], "positions": [[0.0, 2.328223, 7.0], [0.0, 0.0, 8.591157], [2.0163, 1.164111, 10.483081]]}, "relaxed": {"symbols": ["Br", "Bi", "Te"], "cell": [[4.280194, 0.0, 0.0], [-2.140097, 3.706757, 0.0], [0.0, 0.0, 17.579722]], "positions": [[-0.0, 2.471171, 7.0], [-0.0, 0.0, 8.828595], [2.140097, 1.235586, 10.579722]]}}, "second": {"name": "GeI2", "formula": "GeI2", "structure_type": "octahedra, like CdI₂", "edges_against_the_facing_vacuum_eV": {"r2SCAN": {"valence": -6.037, "conduction": -3.591}, "HSE06": {"valence": -6.323, "conduction": -3.517}, "HSE06_with_spin_orbit_shift": {"valence": -6.225, "conduction": -3.56}}, "edges_in_this_cell's_zone": ["0.31 Å⁻¹ from Γ", "Γ"], "gap_eV": 2.665, "least_direct_gap_eV": 3.06, "vacuum_rise_from_far_to_facing_side_eV": -0.0, "before_relaxing": {"symbols": ["I", "Ge", "I"], "cell": [[3.7037, 0.0, 0.0], [-1.85185, 3.207498, 0.0], [0.0, 0.0, 16.922763]], "positions": [[-0.0, 2.138332, 7.0], [0.0, 0.0, 8.461381], [1.85185, 1.069166, 9.922763]]}, "relaxed": {"symbols": ["I", "Ge", "I"], "cell": [[4.22701, 0.0, 0.0], [-2.113505, 3.660698, 0.0], [0.0, 0.0, 17.496438]], "positions": [[-0.0, 2.440465, 7.0], [-0.0, 0.0, 8.748219], [2.113505, 1.220233, 10.496438]]}}, "alignment": "type II, with electrons in BiTeBr and holes in GeI₂, 0.57 eV apart", "barriers_from_first_into_second_eV": {"electron": 2.096, "hole": -0.657}, "stack": {"principal_strains": [[-0.0062, -0.0062], [0.0063, 0.0063]], "spacing_A": 3.562, "rigid_binding_meV_per_A2": 9.49, "rise_of_second_sheet_by_the_dipole_eV": -0.036, "before_relaxing": {"symbols": ["Br", "Bi", "Te", "Br", "Bi", "Te", "Br", "Bi", "Te", "Br", "Bi", "Te", "Br", "Bi", "Te", "Br", "Bi", "Te", "Br", "Bi", "Te", "I", "Ge", "I", "I", "Ge", "I", "I", "Ge", "I", "I", "Ge", "I", "I", "Ge", "I", "I", "Ge", "I", "I", "Ge", "I"], "cell": [[11.254193, 0.0, 0.0], [5.627096, 9.746417, 0.0], [0.0, 0.0, 24.58616]], "positions": [[11.254193, 6.497612, 10.579722], [9.646451, 8.354072, 8.751127], [8.84258, 6.033496, 7.0], [4.019354, 5.105266, 10.579722], [13.665806, 6.961727, 8.751127], [12.861935, 4.641151, 7.0], [8.038709, 3.712921, 10.579722], [6.430967, 5.569381, 8.751127], [5.627097, 3.248805, 7.0], [12.058064, 2.320576, 10.579722], [10.450322, 4.177036, 8.751127], [9.646451, 1.85646, 7.0], [4.823225, 0.92823, 10.579722], [3.215484, 2.784691, 8.751127], [2.411613, 0.464115, 7.0], [14.469676, 9.282302, 10.579722], [7.234838, 1.392345, 8.751127], [12.058064, 8.818187, 7.0], [7.234838, 7.889957, 10.579722], [0.0, 0.0, 8.751127], [4.823226, 7.425841, 7.0], [11.564193, 6.667612, 17.58616], [13.171935, 8.524072, 15.837941], [10.760322, 8.988187, 14.089722], [10.760322, 2.490576, 17.58616], [12.368064, 4.347036, 15.837941], [9.956451, 4.811151, 14.089722], [7.544838, 5.275266, 17.58616], [9.15258, 7.131727, 15.837941], [6.740967, 7.595841, 14.089722], [6.740968, 1.09823, 17.58616], [8.348709, 2.954691, 15.837941], [5.937096, 3.418805, 14.089722], [3.525484, 3.882921, 17.58616], [5.133225, 5.739381, 15.837941], [13.975805, 6.203496, 14.089722], [8.348709, 9.452302, 17.58616], [4.329355, 1.562345, 15.837941], [1.917742, 2.02646, 14.089722], [15.583548, 8.059957, 17.58616], [0.31, 0.17, 15.837941], [9.15258, 0.634115, 14.089722]]}, "relaxed": {"symbols": ["Br", "Bi", "Te", "Br", "Bi", "Te", "Br", "Bi", "Te", "Br", "Bi", "Te", "Br", "Bi", "Te", "Br", "Bi", "Te", "Br", "Bi", "Te", "I", "Ge", "I", "I", "Ge", "I", "I", "Ge", "I", "I", "Ge", "I", "I", "Ge", "I", "I", "Ge", "I", "I", "Ge", "I"], "cell": [[11.254193, 0.0, 0.0], [5.627096, 9.746417, 0.0], [0.0, 0.0, 24.643453]], "positions": [[11.256348, 6.499493, 10.616481], [9.646209, 8.352862, 8.761662], [8.842381, 6.034309, 7.000161], [4.024358, 5.101, 10.61005], [13.66451, 6.963349, 8.764087], [12.861533, 4.640374, 7.0], [8.040336, 3.712134, 10.614916], [6.430304, 5.567157, 8.760707], [5.626865, 3.248167, 7.000452], [12.045061, 2.324523, 10.596876], [10.451196, 4.175958, 8.764706], [9.645281, 1.85692, 7.000601], [4.821058, 0.935383, 10.610986], [3.217933, 2.785584, 8.7627], [2.411655, 0.464578, 7.000685], [14.465896, 9.26885, 10.596622], [7.23382, 1.393302, 8.762707], [12.059635, 8.818722, 7.000216], [7.244536, 7.89519, 10.579639], [-8e-06, 0.001066, 8.7578], [4.82374, 7.424993, 7.000643], [11.564906, 6.667674, 17.641191], [13.171201, 8.522793, 15.899923], [10.761119, 8.981865, 14.158146], [10.760164, 2.492076, 17.642037], [12.367457, 4.349935, 15.898017], [9.957193, 4.808742, 14.153701], [7.543525, 5.276599, 17.642537], [9.155567, 7.132673, 15.90011], [6.731793, 7.590524, 14.190729], [6.742774, 1.098091, 17.643453], [8.34935, 2.950476, 15.897436], [5.934469, 3.417677, 14.152103], [3.523817, 3.881304, 17.642184], [5.134077, 5.740878, 15.899239], [13.970097, 6.209897, 14.158114], [8.349184, 9.450878, 17.641801], [4.329576, 1.563572, 15.896517], [1.930788, 2.02297, 14.1734], [15.583535, 8.059955, 17.642245], [0.306646, 0.168956, 15.903562], [9.155901, 0.646895, 14.172902]]}}, "run_times": ["HSE06 bands of a free sheet in our DFT code, on 12×12 k-points (3 atoms): 24 s on 16 vCPUs (Intel Xeon).", "HSE06 bands of a free sheet with spin–orbit coupling in our DFT code, on 12×12 k-points (3 atoms): 322 s on 16 vCPUs (AMD EPYC).", "r²SCAN bands of a free sheet with spin–orbit coupling in our DFT code, on 24×24 k-points (3 atoms): 55 s on 16 vCPUs (Intel Xeon).", "single point in r²SCAN+rVV10, in our DFT code, 3 runs (21 to 42 atoms): 12 to 40 s each on 8 vCPUs (AMD EPYC, Intel Xeon)."]}